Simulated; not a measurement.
{"formula": "Pd2Pt4Sb", "space_group": "P1", "property": "relaxed structure and formation energy", "method": {"name": "r²SCAN", "program": "our DFT code", "known_error": "On alloys and other crystals with few anions or none in our tests, it missed measured formation enthalpies by 0.05 eV per atom and volumes by 1.5% on average. Its competing phases and elements may have used any of our builds. Put on one zero, their energies agreed within 0.13 meV per atom in nine of ten, but about one magnetic run in fifty ended in another state."}, "notes": ["A learned potential took the relaxation's first steps, and DFT finished it. No distortion of lower symmetry was looked for, except any that an order of spins or orbitals brings, so the crystal may be unstable against one.", "The values with spin–orbit coupling rest on a further run, with no atom moved. All the others leave it out. In our tests on six compounds, our DFT code and VASP differed by 0.01 eV per atom on average in the coupling's effect on the formation energy.", "The hull is built from a list of measured and predicted phases of these elements, in the same method. Most of those were relaxed by a learned potential and then loosely by DFT, which in a few left the potential's cell as it was.", "In our tests the cohesive energies of 22 transition metals missed by 0.4 eV per atom on average, and a compound carries its elements' errors in proportion.", "The states at the Fermi level are averaged over about 0.1 eV.", "A label such as Pd1 counts that element's sites, in the structure's order.", "The formation energy is relative to fcc Pd (ferromagnetic in r²SCAN, unlike the real metal; the moments lower that metal by about 10 meV per Pd atom), fcc Pt and rhombohedral Sb.", "Our list of phases has no other structure of this formula, so none was compared."], "structure": {"cell": {"a": 5.705, "b": 6.208, "c": 7.44, "alpha": 103.37, "beta": 111.91, "gamma": 103.62}, "sites": [["Pd", "1a", 0, 0, 0], ["Pd", "1a", 0.0734, 0.5668, 0.8701], ["Pd", "1a", 0.3507, 0.8439, 0.2925], ["Pd", "1a", 0.8481, 0.8548, 0.2779], ["Pt", "1a", 0.1432, 0.14, 0.7075], ["Pt", "1a", 0.2907, 0.2883, 0.4213], ["Pt", "1a", 0.4945, 0.9947, 0.0006], ["Pt", "1a", 0.5689, 0.5657, 0.8496], ["Pt", "1a", 0.6419, 0.1375, 0.7131], ["Pt", "1a", 0.7356, 0.7174, 0.5784], ["Pt", "1a", 0.7873, 0.2764, 0.4347], ["Pt", "1a", 0.908, 0.4194, 0.1446], ["Sb", "1a", 0.2161, 0.7127, 0.5795], ["Sb", "1a", 0.422, 0.4247, 0.137]], "relaxed_in": "r²SCAN", "before_relaxation": {"source": "a calculated one from the Alexandria database", "space_group": "P1", "cell": {"a": 5.729, "b": 6.286, "c": 7.507, "alpha": 103.76, "beta": 111.77, "gamma": 103.6}, "sites": [["Pd", "1a", 0, 0, 0], ["Pd", "1a", 0.0718, 0.5695, 0.8657], ["Pd", "1a", 0.3527, 0.8468, 0.29], ["Pd", "1a", 0.8509, 0.8548, 0.2791], ["Pt", "1a", 0.1417, 0.1402, 0.7091], ["Pt", "1a", 0.2901, 0.2866, 0.4247], ["Pt", "1a", 0.4975, 0.9964, 0.0011], ["Pt", "1a", 0.57, 0.5647, 0.8525], ["Pt", "1a", 0.6424, 0.139, 0.7135], ["Pt", "1a", 0.7295, 0.7175, 0.5768], ["Pt", "1a", 0.7865, 0.2776, 0.4338], ["Pt", "1a", 0.9136, 0.4201, 0.1454], ["Sb", "1a", 0.2165, 0.7136, 0.5785], ["Sb", "1a", 0.4209, 0.4266, 0.138]]}}, "values": {"formation_energy_eV_per_atom": -0.156, "energy_above_hull_meV_per_atom": 59, "cohesive_energy_eV_per_atom": 4.94, "band_gap_eV": 0.0, "states_at_fermi_level_per_eV_per_atom": 0.8, "unenhanced_sommerfeld_coefficient_mJ_per_K2_per_mol_of_atoms": 1.89, "density_g_per_cm3": 16.66, "volume_Å3_per_atom": 15.87, "magnetic_order": "none", "formation_energy_with_spin_orbit_eV_per_atom": -0.137, "band_gap_with_spin_orbit_eV": 0.0, "states_at_fermi_level_with_spin_orbit_per_eV_per_atom": 0.68, "dimensions_of_bonding": 3, "is_polar": true, "nearest_neighbours_Å": {"Pd–Sb": 2.71, "Pt–Sb": 2.73, "Pt–Pt": 2.74, "Pd–Pt": 2.76, "Pd–Pd": 2.77}, "neighbours": {"Pd1": "3 Pd (1 at 2.77, 1 at 2.82 and 1 at 2.88 Å), 1 Sb at 2.78 Å and 8 Pt at 2.80 to 2.88 Å [cuboctahedron]", "Pd2": "2 Sb at 2.71 and 2.83 Å, 8 Pt at 2.79 to 2.89 Å and 2 Pd at 2.80 and 2.82 Å [cuboctahedron]", "Pd3": "2 Sb at 2.75 and 2.78 Å, 4 Pd at 2.80 to 2.88 Å and 6 Pt at 2.82 to 2.86 Å [cuboctahedron]", "Pd4": "7 Pt at 2.76 to 2.87 Å, 3 Pd (1 at 2.77, 1 at 2.85 and 1 at 2.87 Å) and 2 Sb at 2.81 and 2.91 Å [cuboctahedron]", "Pt1 and Pt7": "7 Pt at 2.74 to 2.89 Å, 2 Sb at 2.79 to 2.92 Å and 3 Pd at 2.77 to 2.89 Å [cuboctahedron]", "Pt2": "2 Sb at 2.73 and 2.82 Å, 3 Pd (1 at 2.81, 1 at 2.85 and 1 at 2.87 Å) and 7 Pt at 2.81 to 2.89 Å [cuboctahedron]", "Pt3": "5 Pt at 2.75 to 2.88 Å, 5 Pd at 2.76 to 2.88 Å and 2 Sb at 2.80 and 2.81 Å [cuboctahedron]", "Pt4": "2 Sb at 2.76 and 2.81 Å, 6 Pt at 2.78 to 2.84 Å and 4 Pd at 2.82 to 2.89 Å [cuboctahedron]", "Pt5": "8 Pt at 2.74 to 2.87 Å, 1 Sb at 2.80 Å and 3 Pd (2 at 2.80 and 1 at 2.82 Å) [cuboctahedron]", "Pt6 and Pt8": "5 Pt at 2.74 to 2.86 Å, 3 Sb at 2.74 to 2.96 Å and 4 Pd at 2.79 to 2.84 Å [cuboctahedron]", "Sb1": "9 Pt at 2.74 to 2.96 Å and 3 Pd (1 at 2.75, 1 at 2.83 and 1 at 2.91 Å) [cuboctahedron]", "Sb2": "4 Pd (1 at 2.71, 2 at 2.78 and 1 at 2.81 Å) and 8 Pt at 2.73 to 2.95 Å [cuboctahedron]"}, "lowest_mixture_of_other_formulas": [{"formula": "Pt", "share_of_atoms": 0.482}, {"formula": "Pd8Sb3", "space_group": "R-3c", "share_of_atoms": 0.393, "formation_energy_eV_per_atom": -0.45, "structure_is_from": "the Materials Project"}, {"formula": "Pt5Sb2", "space_group": "Cmcm", "share_of_atoms": 0.125, "formation_energy_eV_per_atom": -0.302, "structure_is_by_analogy": true}], "energy_above_that_mixture_meV_per_atom": 59}, "notes_on_the_results": {"notes": ["No lower state came from starting with parallel or opposed spins."]}, "run_times": {"relaxation_and_ground_state": ["The learned potential PET-MAD, first guess at the structure, which DFT may not use (14 atoms): 14 s on 4 vCPUs (AMD EPYC).", "Our DFT code, r²SCAN single point (14 atoms, 45 k-points, spin-polarised): 78 s on 4 vCPUs (Intel Xeon).", "Our DFT code, r²SCAN single point, 23 runs (14 atoms): from 16 s (144 k-points, light settings) to 73 s (144 k-points, spin-polarised, light settings) on 16 vCPUs, summing to 17 min.", "Our DFT code, r²SCAN relaxation (14 atoms, 200 k-points, 7 steps): 95 s on 16 vCPUs (Intel Xeon).", "Our DFT code, r²SCAN single point with band energies (14 atoms, 245 k-points, bands at 583 k-points): 1.9 min on 16 vCPUs (Intel Xeon).", "Our DFT code, r²SCAN single point with density of states (14 atoms, 100 k-points, 800-point k-mesh for the density of states): 60 s on 16 vCPUs (Intel Xeon).", "Our DFT code, r²SCAN+SOC single point with density of states (14 atoms, 100 k-points, 800-point k-mesh for the density of states): 4.8 min on 16 vCPUs (Intel Xeon).", "Together these used 7.2 vCPU-hours."]}}